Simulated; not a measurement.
{"material": "amorphous B₅₉Si₄₁ oxide", "nominal_atomic_percent": {"B": 21.81, "O": 63.03, "Si": 15.16}, "how_its_cells_were_made": "The learned potential PET-MAD-S 1.6 cooled 6 melts of about 100 atoms (starting temperature 4100 to 4500 K) at 110 to 120 K/ps, with its pressure corrected to DFT's, to 45% of their starting temperature, and then to 300 K in a few ps. VASP, in r²SCAN+rVV10 without spin, then relaxed each glass's atoms and volume at 0 K. Springs kept the hot anions from pairing. So fast a quench leaves more disorder than a real glass has, and the composition may really crystallise or unmix.", "cell": "Number 1 of 6. One cell's values scatter about the glass's.", "atoms_in_the_cell": {"B": 22, "O": 63, "Si": 15}, "structure": {"method": "A learned potential's quench, last relaxed in r²SCAN+rVV10 by our DFT code.", "cubic_cell_side_angstrom": 11.288, "positions_angstrom": {"B": [[5.97, 7.06, 3.6], [3.68, 5.04, 7.92], [10.62, 2.73, 10.67], [7.9, 2.61, 4.15], [2.65, 9.81, 7.34], [11.13, 2.19, 8.31], [0.9, 7.0, 6.66], [9.36, 9.37, 8.54], [7.69, 3.37, 0.63], [3.96, 3.23, 6.34], [3.13, 7.84, 5.92], [8.79, 3.84, 5.88], [4.48, 8.28, 2.11], [5.34, 4.08, 0.21], [9.23, 1.51, 0.79], [5.62, 6.95, 5.91], [3.26, 4.27, 1.58], [7.97, 10.89, 1.69], [4.86, 1.65, 7.79], [6.34, 2.47, 2.26], [1.21, 3.98, 4.58], [4.38, 0.84, 2.15]], "O": [[0.25, 5.95, 7.28], [4.52, 5.75, 8.77], [6.96, 4.89, 8.08], [6.09, 9.93, 7.66], [4.39, 0.04, 1.06], [8.09, 2.15, 0.25], [8.73, 5.16, 6.09], [4.05, 2.8, 5.04], [2.41, 4.72, 8.3], [8.91, 6.59, 8.26], [7.87, 10.16, 2.81], [5.57, 1.45, 2.54], [6.03, 4.4, 10.41], [10.43, 2.1, 0.6], [3.82, 3.66, 2.65], [3.75, 2.27, 7.32], [4.95, 7.12, 2.69], [1.58, 10.61, 7.65], [7.23, 9.68, 5.26], [0.08, 7.86, 5.96], [6.86, 6.83, 9.86], [5.36, 9.97, 10.22], [2.85, 7.46, 4.55], [6.23, 3.33, 1.08], [9.56, 8.75, 4.27], [10.73, 5.4, 1.56], [1.48, 4.04, 5.91], [0.88, 9.17, 3.79], [8.54, 2.91, 6.87], [6.8, 7.02, 6.67], [1.63, 2.85, 3.91], [2.8, 9.27, 6.12], [2.24, 7.06, 6.79], [10.86, 1.89, 9.63], [8.33, 4.51, 0.8], [7.19, 1.8, 4.96], [11.11, 1.21, 7.38], [3.23, 8.79, 2.35], [9.08, 0.4, 1.53], [9.36, 6.5, 10.86], [5.75, 6.28, 4.7], [8.93, 3.41, 4.57], [0.63, 4.99, 3.88], [3.31, 1.13, 2.93], [4.07, 4.4, 0.46], [7.5, 2.78, 2.85], [7.99, 0.29, 6.97], [10.46, 10.14, 8.5], [0.09, 3.48, 8.0], [6.07, 2.09, 7.32], [7.0, 10.89, 0.73], [3.56, 9.63, 8.36], [1.32, 7.04, 2.41], [4.52, 7.57, 6.32], [10.9, 10.42, 5.82], [4.77, 0.67, 8.71], [8.63, 9.15, 7.4], [5.36, 8.92, 1.29], [10.46, 4.08, 10.56], [8.92, 8.75, 9.7], [7.15, 7.77, 3.48], [1.98, 4.69, 1.52], [4.18, 4.52, 6.73]], "Si": [[7.44, 10.05, 6.81], [7.87, 5.94, 7.21], [1.07, 4.58, 7.39], [2.08, 8.14, 3.34], [7.45, 1.74, 6.58], [9.78, 5.14, 0.3], [8.48, 7.19, 9.69], [6.04, 5.55, 9.23], [8.0, 9.05, 3.97], [0.04, 10.89, 7.32], [11.03, 9.05, 4.94], [0.84, 5.52, 2.35], [5.52, 10.29, 0.49], [4.94, 10.34, 8.72], [3.19, 2.57, 3.7]]}}, "density": {"method": "The volume that VASP's r²SCAN+rVV10 gave after the learned potential's quench.", "known_error": "It was 4% from the measured density (root mean square) in 45 oxide glasses and dense films.", "g_per_cm3": 1.92}, "thermal_conductivity": {"method": "Calculated by the harmonic theory of Allen and Feldman, in r²SCAN+rVV10 without spin, by our plane-wave PAW DFT code. That relaxed the cell's atoms again at its volume, to 0.003 eV/Å, and found its force constants by perturbation theory, at 500 eV and Γ. They were interpolated to 4×4×4 wavevectors, with the long-ranged forces of the Born charges. A mode's diffusivity sums its couplings to the others by the heat flux, and we gave that sum's delta function a Gaussian's standard deviation of 1.9 meV, which is four spacings of the lower half of the modes. The modes have Bose–Einstein statistics, and the structure is frozen at every temperature. Anharmonicity, the long free paths of sound waves, any electrons' heat and a film's interfaces are left out.", "known_error": "It usually reads low, and it failed its check on films. For about 55 bulk oxide glasses at room temperature, it gave a median 0.8 of the measured value, and 0.65 to 1.1 for eight in ten. About a quarter of those were measured as diffusivities, which we multiplied by our own heat capacities. For 19 oxide and nitride films the median was 0.8 too, but that range was 0.5 to 1.6, and it predicted the changes between one laboratory's films no better than assuming none. In–Zn and In–Ga–Zn oxides read 0.45 to 0.75, and no oxide of Hf or Zr could be checked. Other temperatures are nearly unchecked, and the cold values can be much lower still, as Si₃N₄'s was at 100 K.", "at_300_k_w_per_m_k": 0.62, "along_x_y_and_z_at_300_k_w_per_m_k": [0.643, 0.516, 0.701], "by_temperature_w_per_m_k": {"100 K": 0.311, "150 K": 0.421, "200 K": 0.504, "250 K": 0.569, "300 K": 0.62, "400 K": 0.697, "500 K": 0.75, "600 K": 0.787}}, "dielectric_response": {"method": "Perturbation theory in r²SCAN+rVV10 by our DFT code, on a shifted 2×2×2 mesh, with the ions' part from the harmonic modes at Γ. One soft mode can dominate that part in a cell.", "known_error": "These weren't themselves checked against measurements. In 356 oxide cells both constants were a median 2% above those of a method in VASP, whose static constant erred by about 25% against measured oxides. That one was 1.6 to 1.8 times too high for five of nine films with much La or Zr, and only 0.4 to 0.6 of the four highest measured constants, those of Nb₂O₅, SrTa₂O₆, LaLuO₃ and a bismuth borate.", "electronic_dielectric_constant": 2.07, "static_dielectric_constant": 3.47, "mean_born_charges_e": {"B": 2.17, "O": -1.53, "Si": 3.25}}, "run_times": ["r²SCAN+rVV10 relaxation, perturbation theory with a field and Allen–Feldman sums in our DFT code (100 atoms): 418 s on 16 vCPUs (AMD EPYC)."]}